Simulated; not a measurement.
{"title": "Selective deposition: HfCl₄ [hafnium tetrachloride] on a layer of the inhibitor SiMe₂(NMe₂)₂ [bis(dimethylamino)dimethylsilane] on bare W(110)", "layer": {"each_molecule_binds_by": "SiMe₂(NMe₂)₂ → SiC₄H₁₂N* + C₂H₆N*", "molecules_in_the_full_cell": 2, "molecules_per_nm2": 1.3, "note": "The layer is taken as given here, whether or not it would form and last at a process's temperature."}, "notation": "A star marks what is bound to the surface, and an inhibitor's group is written as its formula in square brackets.", "series": [{"series": "Selective deposition: HfCl₄ [hafnium tetrachloride] on a layer of SiMe₂(NMe₂)₂ [bis(dimethylamino)dimethylsilane] on each surface", "what_changes": "the surface"}, {"series": "Selective deposition: each precursor on a layer of SiMe₂(NMe₂)₂ [bis(dimethylamino)dimethylsilane] on bare W(110)", "what_changes": "the precursor"}, {"series": "Selective deposition: HfCl₄ [hafnium tetrachloride] on a layer of each inhibitor on bare W(110)", "what_changes": "the inhibitor"}], "method": {"slab": "The slab was cut from the bulk crystal, with 4 atomic layers. The lowest 2 are held at the bulk's places. Its pattern was then repeated in a wider cell. Learned potentials proposed the layer's packing. For this record DFT relaxed all but the 42 held atoms of the slab's 138 (W₈₄Si₂C₁₂H₃₆N₄), in a periodic cell of 12.94 by 12.94 Å at 118° (1.48 nm²) that is 30 Å high. Those atoms and that height are the full layer's.", "dft": "Plane-wave PAW DFT, with a cutoff of 510 eV (around which the plane waves fade out), a 2×2 mesh of k-points shifted from Γ by 0.5 and 0.5 of a step, Gaussian smearing of 0.2 eV and a dipole correction. Each gas is one molecule in a box, at the same cutoff. Structures were converged on r²SCAN+rVV10's own forces, to 0.05 eV/Å, or at worst 0.1, unless a doubt says otherwise, by our optimiser, in which a learned potential only chooses the next point. Each energy is then a single point with a search for lower electronic states, magnetic ones included. The values in optB88-vdW and rev-vdW-DF2 are such single points on r²SCAN+rVV10's structures, and not those methods' own minima or saddles.", "search": "The structures were proposed by the potential PET-MAD (PET-MAD-S 1.6, learned from r²SCAN without spin), with D3(BJ) added. For binding, the whole precursor was dropped on the layer from up to 32 starts, and the lowest were briefly annealed with the layer. A reaction's own start counts as bound too, unless the potential's way in to it has a hump that would hinder it. A lower start behind such a hump is noted, or listed as a reaction if it binds by over 1.8 eV. Each search's energies count from the lowest, in DFT, of a few forms of the layer alone, among them any lower one that it had itself made. These reactions were searched, unless a note says otherwise: the sort that is fastest on the clean face and up to two others, at the roomiest places that the layer leaves, and the likeliest of a few sorts of attack on the inhibitor. For each, the precursor was lowered into the layer from up to 32 starts, held with its bonds half made, and annealed. The lowest structures were climbed to saddles, or scanned along those bonds. Where the top was low, the precursor was also drawn back out by stages, to look for a higher point on its way in. DFT then converged the best path's top and its products, but didn't follow the path between them. A saddle has a negative curvature in DFT along the reacting bonds, and may have soft unstable motions besides. Where none was reached, the top is a structure that springs held, without the springs' energy, which can lie above or below the true saddle. Where the way in has a top too, the values are for the one whose free energy at 500 K is estimated to be higher, and each rate takes whichever is higher by its own method and temperature. A second learned potential also annealed some of the best structures, and its structure is used where DFT found that clearly lower. A lower pose or path, or another reaction altogether, may exist.", "states": "All of these are r²SCAN+rVV10's, unless a key names another method. An atom's number is its place in the cell, and a bonded neighbour is any atom within about 1.3 times the sum of the covalent radii, which at a saddle can be a mere contact. Energies count from the surface before the step, with any arriving gas far away. The dipole is the whole cell's, and is positive where its positive end is on top. The room above a site is the mean distance to the inhibitors' nearest heavy atom from points 1.5, 3 and 4.5 Å above it, each counted up to 6 Å. Positions are those of the precursor and the atoms that hold it, with the vacuum along +z.", "rates": "Rates are by transition-state theory, from each named method's energies on r²SCAN+rVV10's structures, with a value for each temperature. The spread is the range of the methods' logarithms. rev-vdW-DF2 and optB88-vdW are close kin, so their agreement shows little. Gases are ideal, with their translation, rigid rotation, symmetry number and spin. Vibrations from the clean face are r²SCAN+rVV10's harmonic ones for the same sort of state without the inhibitor, so they leave out any entropy that crowding takes. Estimated vibrations come from a rule of ours, which turns a gas's rigid motions into soft vibrations and is fitted to calculated ones, so their prefactors are only typical ones. On 919 calculated states, most of them outside that fit, it misses the free energy's thermal part by 12% on average (about 13-fold in a rate at 280 °C), and by far more with bulky ligands, so it's shifted to match a like calculated state where there is one. Every site is taken to cover 0.2 nm², to match the calculated one, to ignore its neighbours and to trap each molecule that strikes it while it's empty. Desorption follows from that by detailed balance. “At once” marks a constant over kT/h, about 10¹³ s⁻¹, where this theory fails and no spread is given. A reaction's rate is how fast an unreacted site is converted for good, if that were its only reaction. A product can fall back until its by-product leaves, or until a further step uses it up, which is assumed to take a second. Only the time that a site spends unreacted is counted, so a rate can exceed that step's. A reaction with no barrier, whose product lies below the bound molecule, is taken straight from the gas, with no wait as that molecule, so its rate is an upper limit. The rate includes the wait for a molecule, so it can't exceed the collisions, and methods that all reach that limit may still differ on the barrier. Tunnelling, other conformers and a weakly bound molecule's free gliding are left out, so the spread isn't the whole error. These are single steps on an ideal face, and not rates of growth."}, "known_errors": ["This method's transition states missed our check against measurements: r²SCAN+rVV10 put 18 of 19, mostly of small molecules on silicon and metals, lower against the gas than experiments do, and was off by 0.38 eV on average (76% of their mean size, or 3.7 decades in a rate at 250 °C), and rev-vdW-DF2 by 0.30 eV (59%). A second check judged r²SCAN+rVV10's mean errors by pass marks that we fixed beforehand. Its measurements are mostly of small molecules, and its desorptions mostly of weakly bound ones, near 200 K. The 55 free-energy barriers to desorption from metals were 22% off, mostly too high, which passes, but is no better than guessing one value for all (rev-vdW-DF2 was 30% off, mostly too low, and misses). Without Au and Ag r²SCAN+rVV10's error is 32%, which would miss. The 31 on bare oxides and graphite were 18% off, which passes (rev-vdW-DF2 was 29% off, and misses). The 20 prefactors of desorption were 1.5 decades off, mostly too high, which only just passes, but is no better than guessing one value for all. The 16 free-energy barriers to a first reaction on metals were 26% off, mostly too low, which misses (rev-vdW-DF2 was 26% off, mostly too low, and misses). The 14 free-energy barriers to a layer's decomposition on metals were 51% off, mostly too high, which misses, and is no better than guessing one value for all (rev-vdW-DF2 was 50% off, and misses). The worst was four times too high, in a perfect layer that left its fragments no free site, and 3 more layers gave no value. The 10 chances that a precursor reacts at a collision were 4.2 decades off, too high in 8, which misses, and is no better than guessing one value for all (rev-vdW-DF2 was 4.0 decades off, too high in 8, and misses). About half of those references are our estimates from the dose that saturates a face, whereas the calculation is for its best site. The 12 chances that H₂ or CH₄ reacts at a collision with a metal were 1.6 decades off, too high in 12, which passes (rev-vdW-DF2 was 1.0 decades off, too high in 10, and passes). The 43 full layers' densities were 27% off, which misses. On metals the outcome was right for 42 of 43 molecules that react on heating, and 18 of 27 that leave whole, which misses. Another 5 of its slowest cases hadn't ended. No rate was checked for a precursor of Mo, Ru or Hf, on a native oxide, or for any precursor on a layer.", "The layer is one packing in a small periodic cell, on an ideal slab, and a missing molecule repeats in every cell. A real layer has a range of gaps, and boundaries and dirt, and can spread aside to make room. A co-reactant can also change it, as by hydrolysing a silane's remaining ligands. So these numbers don't say whether a real film grows. No barrier in a layer has been checked against a measurement.", "Forty cases on layers were searched again, from another seed and with twice the effort. In r²SCAN+rVV10, 76 bound states moved by 0.06 eV on average (5% of the binding), and three were lower by 0.2 to 0.9 eV. 126 reactions' tops moved by 0.15 eV (13% of their mean distance from the gas's level): 12 were lower by 0.2 to 1.3 eV, and 14 higher by 0.2 to 1.0. So the fastest rate at 250 °C moved over a hundredfold on 17 of 75 faces. Both searches share their potentials and their rules for sites, and can miss the same path.", "Outside the rates, energies are electronic ones, extrapolated to no smearing, with no zero-point, thermal or entropy terms and no spin–orbit coupling. They hold for this slab and coverage, and the slab's size wasn't varied for this case.", "These are calculated steps on ideal slabs, and no forecast of whether or where a film grows, even where the methods agree. A rule that we built on such steps called 22 of 50 published cases of selective deposition rightly (44%), where always saying “no selectivity” gets 25."], "on_the_full_layer": {"the_layer_alone": {"room_above_the_roomiest_site_Å": 2.9, "work_function_eV": 3.09, "dipole_e_Å": 1.61}, "binding": {"doubts": ["Some of these results are doubtful; see the notes after them."], "value": {"quantity": "adsorption energy of the whole precursor, which is negative where it binds", "eV": {"r²SCAN+rVV10": -0.44, "optB88-vdW": -0.52, "rev-vdW-DF2": -0.36}, "agreement": "The slab's 3 methods with dispersion agree on the sign, and span 0.16 eV, or 36% of r²SCAN+rVV10's value."}, "held_by": "no bond or hydrogen bond, going by distances", "shortest_distances_Å": {"its Hf to an inhibitor's H": 2.96}, "height_of_its_Hf_above_the_undisturbed_layer's_highest_heavy_atom_Å": 2.7, "bader_charge_of_the_bound_molecule_e": -0.02, "notes_on_the_results": {"doubts": ["The whole precursor also has a lower state between the inhibitors. In r²SCAN+rVV10 it lies at -1.15 eV from the gas, and a held structure on that way in at -0.29. The rates don't wait in it, and so may be too high where it's cool."]}}, "reactions": [{"sort": "scission of its Hf–Cl bond", "equation": "HfCl₄ → HfCl₃* + Cl*"}, {"sort": "an attack at the N that anchors the inhibitor, with a ligand going to the face's W", "equation": "[C₂H₆N]* + HfCl₄ → Cl* + [C₂H₆N]HfCl₃", "outcome": "DFT converged a saddle. On the way in between the inhibitors, the potential found no hump that lay above both its own top of the reaction and a level 1.1 eV under the gas.", "doubts": ["Some of these results are doubtful; see the notes after them."], "values": [{"quantity": "energy of the saddle, from the layer and the gas apart", "eV": {"r²SCAN+rVV10": 0.09, "optB88-vdW": 0.08, "rev-vdW-DF2": 0.29}, "agreement": "The slab's 3 methods with dispersion agree on the sign, and span 0.21 eV, about a value near zero."}, {"quantity": "barrier, from the bound precursor to the saddle", "eV": {"r²SCAN+rVV10": 0.54, "optB88-vdW": 0.6, "rev-vdW-DF2": 0.65}, "agreement": "The slab's 3 methods with dispersion span 0.11 eV, or 20% of r²SCAN+rVV10's value."}, {"quantity": "reaction energy with all the products on the surface, from the layer and the gas apart", "eV": {"r²SCAN+rVV10": -0.51, "optB88-vdW": -0.62, "rev-vdW-DF2": -0.4}, "agreement": "The slab's 3 methods with dispersion agree on the sign, and span 0.22 eV, or 43% of r²SCAN+rVV10's value."}, {"quantity": "reaction energy with its last product in the gas, from the layer and the gas apart", "eV": {"r²SCAN+rVV10": -0.05, "optB88-vdW": 0.03, "rev-vdW-DF2": -0.02}, "agreement": "The slab's 3 methods with dispersion lie on both sides of zero, and span 0.08 eV, about a value near zero."}], "states": [{"state": "the reaction's top", "energy_eV": 0.09, "lengths_Å": {"Hf139–N131": 2.05, "Hf139–Cl140": 2.95, "Cl140–W78": 3.39, "N131–W78": 3.26}, "height_of_its_Hf_above_the_undisturbed_layer's_highest_heavy_atom_Å": 0.8, "bonded_neighbours_Å": {"W78": "10 W at 2.66 to 3.18", "N131": "C130 1.44, C132 1.45, Hf139 2.05", "Hf139": "N131 2.05, Cl142 2.34, Cl141 2.34, Cl143 2.38, Cl140 2.95", "Cl140": "W79 2.59, W74 2.61, Hf139 2.95"}, "bader_charges_e": {"W78": 0.02, "N131": -1.25, "Hf139": 2.39, "Cl140": -0.69}, "work_function_eV": 4.13, "dipole_e_Å": 0.77}, {"state": "the products on the surface", "energy_eV": -0.51, "lengths_Å": {"Hf139–N131": 1.97, "Hf139–Cl140": 4.57, "Cl140–W78": 2.65, "N131–W78": 4.81}, "height_of_its_Hf_above_the_undisturbed_layer's_highest_heavy_atom_Å": 2.3, "bonded_neighbours_Å": {"W78": "Cl140 2.65, 10 W at 2.69 to 3.17", "N131": "C130 1.45, C132 1.46, Hf139 1.97", "Hf139": "N131 1.97, Cl142 2.33, Cl143 2.33, Cl141 2.35", "Cl140": "W79 2.54, W74 2.54, W78 2.65"}, "bader_charges_e": {"W78": 0.06, "N131": -1.27, "Hf139": 2.38, "Cl140": -0.66}, "work_function_eV": 3.82, "dipole_e_Å": 1.01}, {"state": "the surface without what leaves", "energy_eV": -0.05, "lengths_Å": {"Cl140–W78": 2.5}, "bonded_neighbours_Å": {"W78": "Cl140 2.50, 10 W at 2.66 to 3.16", "Cl140": "W78 2.50, W66 2.60, W83 2.61"}, "bader_charges_e": {"W78": 0.14, "Cl140": -0.67}, "work_function_eV": 3.25, "dipole_e_Å": 1.48}], "notes_on_the_results": {"doubts": ["The surface without what leaves was built afresh from the undisturbed layer, which gave a lower form than the search's own. No path to that form was searched."]}}], "rates": {"celsius": [150, 250, 350], "gas_pressure_Pa": 10, "log10_collisions_with_a_site_per_second": [4.2, 4.1, 4.1], "the_whole_molecule": {"vibrations": "estimated", "entropy_of_adsorption_J_per_mol_K_at_250_C_and_1_bar": -164, "desorption": {"log10_rate_constant_per_second": {"r²SCAN+rVV10": [12.5, "at once", "at once"], "rev-vdW-DF2": ["at once", "at once", "at once"], "optB88-vdW": [11.6, 12.5, "at once"]}}, "log10_share_of_sites_taken_if_it_did_not_react": {"r²SCAN+rVV10": [-8.4, -9.2, -9.7], "rev-vdW-DF2": [-9.4, -10.0, -10.4], "optB88-vdW": [-7.4, -8.4, -9.1], "spread": [2.0, 1.6, 1.3]}}, "reactions": [{"equation": "HfCl₄ → HfCl₃* + Cl*"}, {"equation": "[C₂H₆N]* + HfCl₄ → Cl* + [C₂H₆N]HfCl₃, where the inhibitor's group is in square brackets", "vibrations": "estimated", "over_its_transition_state_from_the_bound_molecule": {"log10_prefactor_per_second_at_250_C": 11.3, "arrhenius_activation_energy_eV_at_250_C": {"r²SCAN+rVV10": 0.53, "rev-vdW-DF2": 0.64, "optB88-vdW": 0.59}, "log10_rate_constant_per_second": {"r²SCAN+rVV10": [5.0, 6.2, 7.0], "rev-vdW-DF2": [3.7, 5.1, 6.1], "optB88-vdW": [4.2, 5.6, 6.5], "spread": [1.3, 1.1, 0.9]}}, "log10_reverse_rate_constant_per_second": {"r²SCAN+rVV10": [5.4, 6.9, 7.9], "rev-vdW-DF2": [4.3, 6.0, 7.2], "optB88-vdW": [4.3, 5.9, 7.1], "spread": [1.1, 1.0, 0.8]}, "log10_chance_that_a_colliding_molecule_reacts_before_it_leaves": {"r²SCAN+rVV10": [-7.6, -7.1, -6.8], "rev-vdW-DF2": [-9.9, -9.0, -8.4], "optB88-vdW": [-7.3, -7.0, -6.7], "spread": [2.6, 2.0, 1.7]}, "log10_rate_per_site_per_second_if_it_were_the_only_reaction": {"r²SCAN+rVV10": [-3.4, -3.0, -2.7], "rev-vdW-DF2": [-5.7, -4.9, -4.3], "optB88-vdW": [-3.2, -2.8, -2.6], "spread": [2.5, 2.1, 1.7]}}]}}, "on_the_layer_with_one_molecule_missing": {"the_layer_alone": {"room_above_the_roomiest_site_Å": 4.9, "work_function_eV": 3.68, "dipole_e_Å": 1.12}, "binding": {"value": {"quantity": "adsorption energy of the whole precursor, which is negative where it binds", "eV": {"r²SCAN+rVV10": -2.94, "optB88-vdW": -2.58, "rev-vdW-DF2": -2.58}, "agreement": "The slab's 3 methods with dispersion agree on the sign, and span 0.36 eV, or 12% of r²SCAN+rVV10's value."}, "held_by": "bonding of its Hf to the face's W and bonding of its Cl to the face's W", "shortest_distances_Å": {"its Cl to the face's W": 2.53, "its Hf to the face's W": 2.8}, "height_of_its_Hf_above_the_undisturbed_layer's_highest_heavy_atom_Å": -1.2, "bader_charge_of_the_bound_molecule_e": -0.76}, "reactions": [{"sort": "scission of its Hf–Cl bond", "equation": "HfCl₄ → HfCl₃* + Cl*"}, {"sort": "the reaction of a pose as DFT relaxed it", "equation": "HfCl₄ → its products* (Hf–Cl parted)", "outcome": "A pose that the learned potential had reached from the gas, with springs keeping the precursor whole, reacted as DFT relaxed it. No barrier before that pose was searched for.", "values": [{"quantity": "reaction energy with all the products on the surface, from the layer and the gas apart", "eV": {"r²SCAN+rVV10": -3.12, "optB88-vdW": -2.73, "rev-vdW-DF2": -2.75}, "agreement": "The slab's 3 methods with dispersion agree on the sign, and span 0.39 eV, or 13% of r²SCAN+rVV10's value."}], "states": [{"state": "the products on the surface", "energy_eV": -3.12, "height_of_its_Hf_above_the_undisturbed_layer's_highest_heavy_atom_Å": -1.2, "bonded_neighbours_Å": {"Hf112": "Cl114 2.37, Cl113 2.42, Cl115 2.44, Cl116 3.13, W64 2.77, W82 2.96, W65 3.15, W81 3.29"}, "bader_charges_e": {"Hf112": 1.84}, "work_function_eV": 3.92, "dipole_e_Å": 0.92}], "positions_Å": {"the products on the surface": "W64 2.35 3.82 12.64; W68 5.01 2.21 12.62; W81 -0.17 2.74 12.75; W82 -0.41 5.51 12.71; W84 2.49 1.03 12.65; Hf112 1.22 4.66 15.03; Cl113 -0.76 6.04 15.28; Cl114 2.79 5.43 16.63; Cl115 -0.06 2.62 15.35; Cl116 3.29 2.35 14.62"}}], "not_searched": ["No further reaction was searched, since in the learned potential the precursor reacts freely with the face itself."], "rates": {"celsius": [150, 250, 350], "gas_pressure_Pa": 10, "log10_collisions_with_a_site_per_second": [4.2, 4.1, 4.1], "the_whole_molecule": {"vibrations": "estimated", "entropy_of_adsorption_J_per_mol_K_at_250_C_and_1_bar": -200, "desorption": {"log10_prefactor_per_second_at_250_C": 18.3, "arrhenius_activation_energy_eV_at_250_C": {"r²SCAN+rVV10": 2.88, "rev-vdW-DF2": 2.52, "optB88-vdW": 2.52}, "log10_rate_constant_per_second": {"r²SCAN+rVV10": [-16.0, -9.5, -5.0], "rev-vdW-DF2": [-11.7, -5.9, -2.1], "optB88-vdW": [-11.7, -5.9, -2.0], "spread": [4.3, 3.6, 3.0]}}, "log10_share_of_sites_taken_if_it_did_not_react": {"r²SCAN+rVV10": [0.0, 0.0, 0.0], "rev-vdW-DF2": [0.0, 0.0, 0.0], "optB88-vdW": [0.0, 0.0, 0.0], "spread": [0.0, 0.0, 0.0]}}, "reactions": [{"equation": "HfCl₄ → HfCl₃* + Cl*"}, {"equation": "HfCl₄ → its products* (Hf–Cl parted)", "note": "No barrier was found on the path to its product, so its rate is an upper limit.", "vibrations": "estimated", "log10_chance_that_a_colliding_molecule_reacts_before_it_leaves": {"r²SCAN+rVV10": [0.0, 0.0, 0.0], "rev-vdW-DF2": [0.0, 0.0, 0.0], "optB88-vdW": [0.0, 0.0, 0.0], "spread": [0.0, 0.0, 0.0]}, "log10_rate_per_site_per_second_if_it_were_the_only_reaction": {"r²SCAN+rVV10": [4.2, 4.1, 4.1], "rev-vdW-DF2": [4.2, 4.1, 4.1], "optB88-vdW": [4.2, 4.1, 4.1], "spread": [0.0, 0.0, 0.0]}}]}}, "run_times": ["annealing of the layer with the learned potential PET-MAD and D3(BJ), 2 runs (111 to 138 atoms): 245 to 352 s each on 16 vCPUs (AMD EPYC).", "search for the precursor's poses on the layer with the learned potential PET-MAD and D3(BJ), 2 runs (116 to 143 atoms): 558 to 600 s each on 16 vCPUs (AMD EPYC).", "search for the precursor's reaction in the layer with the learned potential PET-MAD and D3(BJ), 3 runs (116 to 143 atoms): 1,747 to 4,582 s each on 16 vCPUs (AMD EPYC, Intel Xeon).", "r²SCAN+rVV10 relaxation of a molecule in the DFT code, with the learned potential PET-MAD choosing the steps, 2 runs (5 to 13 atoms): 25 to 59 s each on 8 vCPUs (AMD EPYC, Intel Xeon).", "r²SCAN+rVV10 single point of a molecule in the DFT code, with a search for lower electronic states, 2 runs (5 to 13 atoms): 30 to 138 s each on 8 vCPUs (AMD EPYC, Intel Xeon).", "r²SCAN+rVV10 relaxation, with the learned potential PET-MAD choosing the steps, 11 runs (111 to 143 atoms): 76 to 413 s each on 16 vCPUs (AMD EPYC, Intel Xeon).", "anneals by molecular dynamics, and relaxations with a learned potential, and not DFT, 6 runs (116 to 143 atoms): 103 to 162 s each on one shared H100.", "r²SCAN+rVV10 single point, with a search for lower electronic states, 15 runs (111 to 143 atoms): 767 to 1,574 s each on 16 vCPUs (AMD EPYC, Intel Xeon).", "r²SCAN+rVV10 held relaxation, with the learned potential PET-MAD choosing the steps (143 atoms): 348 s on 16 vCPUs (AMD EPYC).", "r²SCAN+rVV10 search for a saddle in the DFT code, with the learned potential PET-MAD choosing the steps, 4 runs (116 to 143 atoms): 185 to 497 s each on 16 vCPUs (AMD EPYC).", "rev-vdW-DF2 single point, with a search for lower electronic states, 15 runs (111 to 143 atoms): 381 to 1,122 s each on 16 vCPUs (AMD EPYC, Intel Xeon).", "optB88-vdW single point, with a search for lower electronic states, 15 runs (111 to 143 atoms): 392 to 1,374 s each on 16 vCPUs (AMD EPYC, Intel Xeon).", "rev-vdW-DF2 single point of a molecule in the DFT code, with a search for lower electronic states, 2 runs (5 to 13 atoms): 24 to 45 s each on 8 vCPUs (AMD EPYC).", "optB88-vdW single point of a molecule in the DFT code, with a search for lower electronic states, 2 runs (5 to 13 atoms): 24 to 47 s each on 8 vCPUs (AMD EPYC)."]}